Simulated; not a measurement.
{"layers_of": "Al", "formula": "Al", "series": "Only the coverage changes.", "face": "Ni(111)", "about": "Part of a network of reactions for the thermal atomic layer deposition of Ni on itself. The slab was cut from the crystal at rev-vdW-DF2's lattice (a = 3.497 Å), and is 6.1 Å thick, with its lowest 50% of atoms held. It's a magnet in rev-vdW-DF2, with up to 0.7 μB on an atom, and the learned potentials that proposed its structures take no spin. In rev-vdW-DF2's tests of this slab with Cl, CO and an adatom, a finer k-mesh than the energies' moved an energy of adsorption by up to 0.01 eV (0.8%), a wider cell (where the site was the same) by 0.007 eV (0.4%), and more held layers by 0.01 eV (0.6%), where the percentages are of those energies' mean size. r²SCAN+rVV10 makes the clean slab a stronger magnet than rev-vdW-DF2 does (0.81 μB an atom against 0.65), and can stand apart on it: counted from CH₄ and H₂, it puts a C atom 0.48 eV higher, against at most 0.13 on the pure metals without spin.", "method": "Plane-wave PAW DFT in our DFT code. rev-vdW-DF2 made the structures and vibrations, from starts that learned potentials proposed, and r²SCAN+rVV10, optB88-vdW and RPBE are single points on those structures. optB88-vdW is close kin to rev-vdW-DF2, so their agreement shows little. RPBE has no dispersion, so it binds large fragments too weakly, to the slab and to each other. A star marks what is adsorbed. Energies are electronic, with no zero-point energy unless they say so. PET-MAD ran with D3 dispersion. The slab is Ni64, with its lowest 32 atoms held, in a cell of 0.85 nm² by 22.5 Å, with a dipole correction. Its k-mesh is 2×2 shifted for structures and 3×3 shifted for energies, which are extrapolated from a Gaussian smearing of 0.2 eV. Each energy had a search for lower electronic states. rev-vdW-DF2's also tested for a magnet, and the other methods have spin only where it found one. Each layer is the lowest that was found with every copy whole and touching the slab, and with no atom of the slab over about 1.8 Å from its site. It has to repeat with the cell, so an order that doesn't fit is missed. Copies may not come within bonding distance, of about 1.25 single bonds, except by metal, Si or B atoms, or as bare P. Nothing here tests a layer against breaking up, or against a compound of the film.", "known_errors": ["Against 9 binding energies of H, O and small molecules on Ru, Rh and Ir, derived from measurements, the mean absolute error was 0.33 eV (29% of the mean size) in rev-vdW-DF2, 0.49 (43%) in r²SCAN+rVV10, 0.33 (29%) in optB88-vdW and 0.29 (25%) in RPBE. In rev-vdW-DF2, all of them were too strong. RPBE's error is mostly that of NH₃ and two alkanes, which it binds too weakly or not at all. In rev-vdW-DF2, 7 differences between them of over 0.2 eV (0.61 on average) were 25% off, and 100% had the right sign. So rev-vdW-DF2 missed our pass mark (0.2 eV and 25%, with differences under 50% off and 85% right in sign). Trends between faces are barely tested. No measured case had a halogen, a precursor or a large ligand, or was on Mo or a compound.", "Against the 7 densest layers seen in vacuum on Ru and Rh, the mean absolute error was 0.10 of a layer (17% of the mean size) in rev-vdW-DF2, 0.14 (23%) in r²SCAN+rVV10, 0.10 (17%) in optB88-vdW and 0.08 (14%) in RPBE. Ours end where one more molecule binds by under 30 kT, partly at assumed temperatures, and Cl's and Br's were 56% and 31% too dense in rev-vdW-DF2, though slow sticking may limit the measured ones. Against 2 measured falls of binding with coverage on Ru, the mean absolute error was 0.18 eV (41% of the mean size) in rev-vdW-DF2, 0.15 (34%) in r²SCAN+rVV10, 0.18 (40%) in optB88-vdW and 0.07 (16%) in RPBE. So rev-vdW-DF2 met our pass mark (20% in the layers, and 0.2 eV and 50% in the falls). No measured case was of a large ligand, or on Mo or a compound.", "For 42 random fragments and faces, a search twice as long from another seed differed by 0.010 eV a copy on average over 216 counts (4% of their mean change with coverage), and 0.24 at worst, where no atom of the slab had moved by over 0.8 Å. Where one had, it was 0.037 eV a copy on average over 69 counts (11% of their mean change with coverage), and 0.23 at worst.", "In 54 random cases with no spin in the narrower cells, VASP's r²SCAN+rVV10 gave the changes in a copy's mean energy with coverage within 0.011 eV of this program's on average (2.4% of their mean size), and 0.05 eV at worst."], "search": "At each count the learned potential PET-MAD began 64 to 80 relaxations, of ordered and random arrangements and of changes to the lowest. Another learned potential also ranked the lowest, with short anneals. DFT relaxed up to 4 of each count, and a lower one may exist.", "reaction": "Al(solid) → Al*", "how_to_read": "A further copy's energy is the mean for those added since the row before. Structures have z from the clean slab's highest atom. Only the last listed copy vibrates, with everything else still, and it needn't be a typical one.", "clean_face_in_rev-vdW-DF2": {"sides_Å": [[9.89, 0.0], [-4.95, 8.57]], "repeats_of_its_smallest_cell": 16, "work_function_eV": 5.33, "highest_atoms_Å": "Ni 1.24 0.71 -2.00; Ni 0.00 2.85 -2.00; Ni -1.23 5.00 -2.00; Ni -2.47 7.14 -2.00; Ni 3.71 0.71 -2.00; Ni 2.48 2.85 -2.00; Ni 1.24 4.99 -2.00; Ni 0.00 7.14 -2.00; Ni 6.18 0.71 -2.00; Ni 4.95 2.85 -2.00; Ni 3.71 4.99 -2.00; Ni 2.48 7.14 -2.00; Ni 8.66 0.71 -2.00; Ni 7.42 2.85 -2.00; Ni 6.18 4.99 -2.00; Ni 4.95 7.14 -2.00; Ni 0.00 0.00 0.00; Ni -1.23 2.14 0.00; Ni -2.47 4.28 0.00; Ni -3.71 6.42 0.00; Ni 2.47 0.00 0.00; Ni 1.24 2.14 0.00; Ni 0.00 4.28 0.00; Ni -1.23 6.42 0.00; Ni 4.95 0.00 0.00; Ni 3.71 2.14 0.00; Ni 2.47 4.28 0.00; Ni 1.24 6.42 0.00; Ni 7.42 0.00 0.00; Ni 6.18 2.14 0.00; Ni 4.95 4.28 0.00; Ni 3.71 6.42 0.00"}, "layers": [{"copies": 1, "per_nm²": 1.2, "each_further_copy_eV": {"rev-vdW-DF2": -0.64, "r²SCAN+rVV10": -0.38, "optB88-vdW": -0.73, "RPBE": -0.31, "range": "0.42 eV, 82% of their mean size (0.35 eV without RPBE)", "signs": "agree"}, "in_rev-vdW-DF2": {"copies_by_their_bonds": {"Al to 3 Ni": 1}, "bonds_to_the_slab_Å": {"Al–Ni": "2.34"}, "mean_bader_charge_e": 1.0, "work_function_eV": 4.85, "moment_of_the_cell_μB": {"clean": 41.45, "with_it": 40.41}, "largest_move_of_a_slab_atom_Å": 0.05, "the_last_copy's_wavenumbers_cm-1": "131 132 277", "structure_Å": "Al 3.71 0.71 1.83"}}, {"copies": 4, "per_nm²": 4.7, "each_further_copy_eV": {"rev-vdW-DF2": -0.81, "r²SCAN+rVV10": -0.72, "optB88-vdW": -0.86, "RPBE": -0.6, "range": "0.26 eV, 35% of their mean size (0.14 eV without RPBE)", "signs": "agree"}, "mean_of_all_copies_eV": {"rev-vdW-DF2": -0.77, "r²SCAN+rVV10": -0.64, "optB88-vdW": -0.83, "RPBE": -0.53}, "in_rev-vdW-DF2": {"copies_by_their_bonds": {"Al to 3 Ni": 4}, "bonds_to_the_slab_Å": {"Al–Ni": "2.38 to 2.42"}, "to_the_nearest_other_copy_Å": "2.78", "contacts_of_bonding_length_between_copies": {"Al–Al": 4}, "mean_bader_charge_e": 0.89, "work_function_eV": 4.58, "moment_of_the_cell_μB": {"clean": 41.45, "with_it": 37.96}, "largest_move_of_a_slab_atom_Å": 0.06, "the_last_copy's_wavenumbers_cm-1": "132 204 267", "structure_Å": "Al 4.96 1.49 1.92; Al 7.44 2.76 1.92; Al 9.91 1.49 1.92; Al 2.49 2.76 1.92"}}, {"copies": 6, "per_nm²": 7.1, "each_further_copy_eV": {"rev-vdW-DF2": -0.93, "r²SCAN+rVV10": -1.07, "optB88-vdW": -0.95, "RPBE": -0.81, "range": "0.26 eV, 28% of their mean size (0.14 eV without RPBE)", "signs": "agree"}, "mean_of_all_copies_eV": {"rev-vdW-DF2": -0.82, "r²SCAN+rVV10": -0.78, "optB88-vdW": -0.87, "RPBE": -0.62}, "in_rev-vdW-DF2": {"copies_by_their_bonds": {"Al to 3 Ni": 6}, "bonds_to_the_slab_Å": {"Al–Ni": "2.37 to 2.45"}, "to_the_nearest_other_copy_Å": "2.60 to 2.61", "contacts_of_bonding_length_between_copies": {"Al–Al": 9}, "mean_bader_charge_e": 0.79, "work_function_eV": 4.56, "moment_of_the_cell_μB": {"clean": 41.45, "with_it": 37.01}, "largest_move_of_a_slab_atom_Å": 0.06, "the_last_copy's_wavenumbers_cm-1": "140 249 297", "structure_Å": "Al 1.14 4.92 1.97; Al 6.09 3.62 1.97; Al 3.83 4.93 1.96; Al 2.49 7.26 1.97; Al 2.48 9.86 1.98; Al -1.12 3.63 1.98"}}, {"copies": 8, "per_nm²": 9.4, "each_further_copy_eV": {"rev-vdW-DF2": -1.18, "r²SCAN+rVV10": -1.02, "optB88-vdW": -1.23, "RPBE": -0.85, "range": "0.38 eV, 36% of their mean size (0.21 eV without RPBE)", "signs": "agree"}, "mean_of_all_copies_eV": {"rev-vdW-DF2": -0.91, "r²SCAN+rVV10": -0.84, "optB88-vdW": -0.96, "RPBE": -0.68}, "in_rev-vdW-DF2": {"copies_by_their_bonds": {"Al to 3 Ni": 8}, "bonds_to_the_slab_Å": {"Al–Ni": "2.41 to 2.42"}, "to_the_nearest_other_copy_Å": "2.84", "contacts_of_bonding_length_between_copies": {"Al–Al": 12}, "mean_bader_charge_e": 0.85, "work_function_eV": 4.63, "moment_of_the_cell_μB": {"clean": 41.45, "with_it": 35.01}, "largest_move_of_a_slab_atom_Å": 0.06, "the_last_copy's_wavenumbers_cm-1": "173 177 259", "structure_Å": "Al 1.25 7.84 1.98; Al -3.70 7.84 1.98; Al 6.20 4.98 1.98; Al 3.73 0.70 1.98; Al 1.26 4.98 1.98; Al 3.72 3.56 1.98; Al -1.22 3.56 1.98; Al 3.73 9.27 1.98"}}, {"copies": 10, "per_nm²": 11.8, "each_further_copy_eV": {"rev-vdW-DF2": -0.65, "r²SCAN+rVV10": -0.68, "optB88-vdW": -0.6, "RPBE": -0.55, "range": "0.13 eV, 21% of their mean size (0.08 eV without RPBE)", "signs": "agree"}, "mean_of_all_copies_eV": {"rev-vdW-DF2": -0.86, "r²SCAN+rVV10": -0.81, "optB88-vdW": -0.89, "RPBE": -0.65}, "in_rev-vdW-DF2": {"copies_by_their_bonds": {"Al to 3 Ni": 10}, "bonds_to_the_slab_Å": {"Al–Ni": "2.36 to 2.65"}, "to_the_nearest_other_copy_Å": "2.74 to 2.80", "contacts_of_bonding_length_between_copies": {"Al–Al": 18}, "mean_bader_charge_e": 0.73, "work_function_eV": 4.64, "moment_of_the_cell_μB": {"clean": 41.45, "with_it": 34.69}, "largest_move_of_a_slab_atom_Å": 0.13, "the_last_copy's_wavenumbers_cm-1": "165 201 239", "structure_Å": "Al 2.49 7.13 1.98; Al 0.10 5.75 2.01; Al -0.32 3.04 2.05; Al 7.43 1.32 2.01; Al 4.87 5.75 2.00; Al 5.28 3.04 2.05; Al 2.48 3.09 2.04; Al -2.46 6.75 2.05; Al 3.92 0.59 2.04; Al 1.04 0.59 2.04"}}, {"copies": 12, "per_nm²": 14.2, "each_further_copy_eV": {"rev-vdW-DF2": -0.62, "r²SCAN+rVV10": -0.85, "optB88-vdW": -0.58, "RPBE": -0.53, "range": "0.32 eV, 50% of their mean size (0.27 eV without RPBE)", "signs": "agree"}, "mean_of_all_copies_eV": {"rev-vdW-DF2": -0.82, "r²SCAN+rVV10": -0.81, "optB88-vdW": -0.83, "RPBE": -0.63}, "in_rev-vdW-DF2": {"copies_by_their_bonds": {"Al to 3 Ni": 12}, "bonds_to_the_slab_Å": {"Al–Ni": "2.41 to 2.57"}, "to_the_nearest_other_copy_Å": "2.58 to 2.61", "contacts_of_bonding_length_between_copies": {"Al–Al": 27}, "work_function_eV": 4.59, "moment_of_the_cell_μB": {"clean": 41.45, "with_it": 34.33}, "largest_move_of_a_slab_atom_Å": 0.11, "the_last_copy's_wavenumbers_cm-1": "220 239 287", "structure_Å": "Al 1.14 7.91 2.09; Al 7.43 1.69 2.03; Al 1.14 0.65 2.08; Al 2.48 2.98 2.08; Al 5.19 2.99 2.03; Al -2.47 6.86 2.03; Al 3.83 0.65 2.08; Al 5.19 5.57 2.04; Al 3.83 7.91 2.09; Al 2.49 5.57 2.09; Al -0.22 2.98 2.03; Al -0.22 5.56 2.03"}}, {"copies": 13, "per_nm²": 15.3, "each_further_copy_eV": {"rev-vdW-DF2": -0.2, "r²SCAN+rVV10": -0.35, "optB88-vdW": -0.15, "RPBE": -0.21, "range": "0.20 eV, 88% of their mean size (0.20 eV without RPBE)", "signs": "agree"}, "mean_of_all_copies_eV": {"rev-vdW-DF2": -0.77, "r²SCAN+rVV10": -0.78, "optB88-vdW": -0.78, "RPBE": -0.6}, "in_rev-vdW-DF2": {"copies_by_their_bonds": {"Al to 3 Ni": 12, "Al to 1 Ni": 1}, "bonds_to_the_slab_Å": {"Al–Ni": "2.41 to 2.58"}, "to_the_nearest_other_copy_Å": "2.59 to 2.72", "contacts_of_bonding_length_between_copies": {"Al–Al": 33}, "mean_bader_charge_e": 0.6, "work_function_eV": 4.45, "moment_of_the_cell_μB": {"clean": 41.45, "with_it": 34.13}, "largest_move_of_a_slab_atom_Å": 0.21, "the_last_copy_is_bonded": "Al to 3 Ni", "the_last_copy's_wavenumbers_cm-1": "225 276 279", "structure_Å": "Al 1.36 7.92 2.10; Al 4.95 1.66 2.02; Al 0.02 5.57 2.10; Al 2.69 2.98 2.02; Al 1.37 0.65 2.09; Al 4.97 6.89 2.02; Al 2.70 5.59 2.02; Al -1.34 7.91 2.10; Al 4.96 4.27 2.79; Al 7.23 5.57 2.02; Al 8.56 0.64 2.09; Al 0.01 2.98 2.09; Al 7.22 2.96 2.02"}}, {"copies": 14, "per_nm²": 16.5, "each_further_copy_eV": {"rev-vdW-DF2": 1.98, "r²SCAN+rVV10": 1.53, "optB88-vdW": 1.97, "RPBE": 2.3, "range": "0.77 eV, 40% of their mean size (0.45 eV without RPBE)", "signs": "agree"}, "mean_of_all_copies_eV": {"rev-vdW-DF2": -0.57, "r²SCAN+rVV10": -0.61, "optB88-vdW": -0.59, "RPBE": -0.39}, "in_rev-vdW-DF2": {"copies_by_their_bonds": {"Al to 3 Ni": 14}, "bonds_to_the_slab_Å": {"Al–Ni": "2.39 to 2.55"}, "to_the_nearest_other_copy_Å": "2.42 to 2.60", "contacts_of_bonding_length_between_copies": {"Al–Al": 36}, "work_function_eV": 4.44, "moment_of_the_cell_μB": {"clean": 41.45, "with_it": 34.82}, "largest_move_of_a_slab_atom_Å": 0.08, "the_last_copy's_wavenumbers_cm-1": "154 309 420", "structure_Å": "Al 3.70 0.72 2.12; Al 0.01 7.12 2.12; Al 2.71 7.00 2.05; Al 4.95 3.11 2.05; Al 0.01 2.85 2.13; Al 2.52 2.90 2.15; Al -1.29 5.00 2.13; Al 1.22 0.65 2.15; Al 4.96 5.70 1.98; Al -2.69 7.00 2.05; Al 1.31 5.00 2.13; Al 7.39 2.90 2.13; Al 6.20 0.72 2.12; Al 8.69 0.65 2.13"}}, {"copies": 16, "per_nm²": 18.9, "each_further_copy_eV": {"rev-vdW-DF2": 0.72, "r²SCAN+rVV10": 0.46, "optB88-vdW": 0.79, "RPBE": 0.89, "range": "0.43 eV, 60% of their mean size (0.33 eV without RPBE)", "signs": "agree"}, "mean_of_all_copies_eV": {"rev-vdW-DF2": -0.41, "r²SCAN+rVV10": -0.48, "optB88-vdW": -0.41, "RPBE": -0.23}, "in_rev-vdW-DF2": {"copies_by_their_bonds": {"Al to 3 Ni": 16}, "bonds_to_the_slab_Å": {"Al–Ni": "2.50 to 2.51"}, "to_the_nearest_other_copy_Å": "2.47", "contacts_of_bonding_length_between_copies": {"Al–Al": 48}, "work_function_eV": 4.23, "moment_of_the_cell_μB": {"clean": 41.45, "with_it": 32.95}, "largest_move_of_a_slab_atom_Å": 0.06, "the_last_copy's_wavenumbers_cm-1": "141 407 408", "structure_Å": "Al 4.96 7.13 2.11; Al 1.25 4.99 2.11; Al 2.48 2.85 2.11; Al 4.96 2.85 2.11; Al 8.67 0.71 2.11; Al 0.01 7.13 2.11; Al 0.01 2.85 2.11; Al 3.72 0.71 2.11; Al 7.43 2.85 2.11; Al 1.25 0.71 2.11; Al -1.23 4.99 2.11; Al 6.19 0.71 2.11; Al -2.46 7.13 2.11; Al 3.72 4.99 2.10; Al 6.19 4.99 2.10; Al 2.48 7.13 2.10"}}], "denser_layers": "With 17 copies PET-MAD's relaxations left no such layer: a copy rose out of contact with the slab (32 starts). DFT didn't try that count. So the last row is where the search ended, and a real layer may saturate before or after it.", "unevenness": "In rev-vdW-DF2 these counts lie above patches of a thinner and a denser layer: 4 (0.57 eV a cell), 6 (0.53 eV a cell), 14 (0.84 eV a cell). Either the copies gather into islands, or the cell or the search missed a lower arrangement.", "lower_structures": ["In rev-vdW-DF2, with 14 in the cell, a start in which a copy rose out of contact with the slab ended 1.30 eV a cell lower, so that layer is at best metastable."], "whether_the_methods_agree_on_further_copies": {"margin_eV": 0.05, "on_each_member's_sign": {"agree": 9, "disagree": 0}, "on_each_pair's_order": {"agree": 29, "disagree": 4, "too_close_to_tell": 3}}, "run_times": ["a search for a fragment's layers with the learned potential PET-MAD (84 atoms): 1,544 s on 16 vCPUs (AMD EPYC).", "anneals by molecular dynamics, and relaxations with a learned potential, and not DFT, 9 runs (65 to 80 atoms): 85 to 150 s each on one shared H100.", "relaxations with a learned potential, and not DFT, 9 runs (65 to 80 atoms): 1 to 2 s each on one shared H100.", "rev-vdW-DF2 relaxation of a slab in our DFT code, 35 runs (64 to 80 atoms): 78 to 366 s each on 16 vCPUs (AMD EPYC, Intel Xeon).", "rev-vdW-DF2 single point on a slab in our DFT code, with a search for lower electronic states, 11 runs (64 to 80 atoms): 118 to 484 s each on 16 vCPUs (AMD EPYC, Intel Xeon).", "r²SCAN+rVV10 single point on a slab in our DFT code, with a search for lower electronic states, 10 runs (64 to 80 atoms): 399 to 1,134 s each on 16 vCPUs (AMD EPYC, Intel Xeon).", "optB88-vdW single point on a slab in our DFT code, with a search for lower electronic states, 10 runs (64 to 80 atoms): 139 to 603 s each on 16 vCPUs (AMD EPYC, Intel Xeon).", "RPBE single point on a slab in our DFT code, with a search for lower electronic states, 10 runs (64 to 80 atoms): 124 to 497 s each on 16 vCPUs (AMD EPYC, Intel Xeon).", "rev-vdW-DF2 force constants of an adsorbate by finite differences in our DFT code, 9 runs (65 to 80 atoms): 120 to 483 s each on 16 vCPUs (AMD EPYC, Intel Xeon)."]}